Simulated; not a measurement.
{"formula": "Fe4B3", "space_group": "C2/c", "property": "magnetic moments under pressure", "method": {"name": "r²SCAN, from cells of slightly less and more volume with the shape and atoms relaxed, at 0 K", "program": "dft", "known_error": "In our tests of r²SCAN on three strongly magnetic metals, the net moment's fall with pressure was within 12% of the measured one in two of them, but three times too small in YFe₂, and in 29 crystals whose d ln m/d ln V was 1 or more, another meta-GGA found no magnetic order in half, and typically differed by a factor of two in the rest."}, "notes": ["The remaining notes are on the crystal's structure and ground state.", "r²SCAN puts the magnetic metals Cr, Fe and Co too low in energy beside many of their compounds, so one that has been made can seem unstable, most of all where that element is among its competing phases.", "r²SCAN can give a metal moments that are too large, or that the real one lacks, and can choose the wrong order."], "caution": "The crystal's structure or ground state is in some doubt; see the notes after the results.", "structure": {"cell": {"a": 6.479, "b": 4.999, "c": 7.651, "beta": 102.22}, "sites": [["Fe", "8f", 0.0468, 0.2513, 0.4726], ["Fe", "8f", 0.1992, 0.4266, 0.7805], ["B", "4e", 0, 0.9251, 0.25], ["B", "8f", 0.2299, 0.0903, 0.9443]], "relaxed_in": "r²SCAN", "starting_structure": "a guess, made by putting other elements into another crystal's structure, and relaxing or resizing it with learned potentials"}, "values": {"log_moment_slope_with_log_volume": 1.28, "hydrostatic_bulk_modulus_GPa": 218}, "ground_state": {"method": "r²SCAN", "program": "dft", "energy_above_hull_meV_per_atom": 36, "magnetic_order": "ferromagnetic"}, "notes_on_the_results": {"notes": ["With 2% less and more volume (steps of 0.02 in ln V), and the shape and atoms relaxed, in the same magnetic order, the pressure changes by +4.52 and −4.18 GPa, which is a bulk modulus of 218 GPa. Each 1% of volume changes a by 0.34%, b by 0.36% and c by 0.33%, and the angles too.", "The integral of the spin density's size, which is 1.42 μB per atom, changes by −2.64% when squeezed and by +2.48% when stretched, so d ln m/d ln V is 1.28. The net moment changes by −0.227 and +0.209 μB per formula unit.", "The remaining notes are on the crystal's structure and ground state.", "Another structure of this formula, one built by analogy with a form of Ni₄B₃, in space group Pnma, lies 21 meV per atom below the crystal."]}, "run_times": {"this_property": ["r²SCAN relaxation in a fixed cell, 7 runs (14 atoms, 720 k-points, spin-polarised): from 41 s (3 steps) to 58 s (4 steps) on 16 vCPUs (AMD EPYC), summing to 5.7 min."]}}